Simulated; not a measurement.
{"formula": "SrIr3", "space_group": "R-3m", "property": "electric field gradients and quadrupole couplings", "method": {"name": "r²SCAN", "program": "dft", "known_error": "These runs use's own PAW data, which differ from the ground state's."}, "notes": ["The gradients are for atoms at rest. Vzz is the tensor's principal value of largest size. A coupling is the size of eQVzz/h, for the isotope's tabulated quadrupole moment Q (Stone, IAEA, INDC(NDS)-0833, 2021). A site's number counts its element's sites in the structure's order.", "Spin–orbit coupling is left out, which can move the gradients at and beside Ir. In our tests it moved some heavy elements' by next to nothing, and Bi's in Bi₂Se₃ by over half."], "caution": "Some of these results are doubtful; see the notes after them.", "structure": {"cell": {"a": 5.436, "c": 26.174}, "sites": [["Sr", "3a", 0, 0, 0], ["Sr", "6c", 0, 0, 0.1412], ["Ir", "3b", 0, 0, 0.5], ["Ir", "6c", 0, 0, 0.3298], ["Ir", "18h", 0.1613, 0.8387, 0.4126]], "relaxed_in": "r²SCAN", "starting_structure": "a calculated one from the Alexandria database"}, "values": {"sites": {"Sr1": {"Vzz_1e21_V_per_m2": 6.5, "asymmetry": 0.0, "isotope": "87Sr", "quadrupole_coupling_size_MHz": 48.0, "highest_NQR_line_MHz": 7.99}, "Sr2": {"Vzz_1e21_V_per_m2": 0.81, "asymmetry": 0.0, "isotope": "87Sr", "quadrupole_coupling_size_MHz": 5.95, "highest_NQR_line_MHz": 0.992}, "Ir1": {"Vzz_1e21_V_per_m2": -22.5, "asymmetry": 0.0, "Vzz_axis": "along c", "isotope": "191Ir", "quadrupole_coupling_size_MHz": 445, "highest_NQR_line_MHz": 222}, "Ir2": {"Vzz_1e21_V_per_m2": -23.1, "asymmetry": 0.0, "Vzz_axis": "along c", "isotope": "191Ir", "quadrupole_coupling_size_MHz": 456, "highest_NQR_line_MHz": 228}, "Ir3": {"Vzz_1e21_V_per_m2": -15.4, "asymmetry": 0.1, "Vzz_axis": "at 30° to its shortest bond (to Ir)", "isotope": "191Ir", "quadrupole_coupling_size_MHz": 304, "highest_NQR_line_MHz": 152}}}, "ground_state": {"method": "r²SCAN", "program": "dft", "energy_above_hull_meV_per_atom": 86, "magnetic_order": "none"}, "notes_on_the_results": {"notes": ["By Löwdin's projections in the DFT code, Ir1's d orbitals hold 7.97 electrons, and dxy + dx²−y² − (dxz + dyz)/2 − dz² is +0.28, with z along the axis of Vzz; Ir2's d orbitals hold 7.90 electrons, and dxy + dx²−y² − (dxz + dyz)/2 − dz² is +0.30, with z along the axis of Vzz; Ir3's d orbitals hold 7.91 electrons, and dxy + dx²−y² − (dxz + dyz)/2 − dz² is +0.29, with z along the axis of Vzz. These counts move charge from anions to cations, so they compare only between sites with like neighbours, and to about 0.03 electron. A positive imbalance makes Vzz more positive, but uneven p orbitals, which aren't counted, often outweigh it.", "The gradient at Ir1, Ir2 and Ir3 is less sure than the known error says.", "At Sr1 and Sr2, a coarser mesh of k-points may change the gradient by up to a quarter, or by 0.04 × 10²¹ V/m² where it is small."]}, "run_times": {"this_property": ["r²SCAN single point with electric field gradients (12 atoms, 864 k-points): 94 s on 4 vCPUs (Intel Xeon).", "r²SCAN single point with electric field gradients on a coarser k-mesh as a check (12 atoms, 500 k-points): 29 s on 4 vCPUs (Intel Xeon).", "r²SCAN single point (12 atoms, 500 k-points): 41 s on 4 vCPUs (Intel Xeon).", "Together these used 11 vCPU-minutes."]}}